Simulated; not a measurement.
{"series": "A metal's adatom takes a ligand from the terrace and desorbs (the metal and its face: Ru on RuAl(110); the atoms of that element that it already has: 2; its other ligands, which are O atoms: 0; the atoms of that element on the cell's terrace: 4)", "what_changes": "the element that it takes", "about": "These values are gathered from the members' own records, and the series may have further members that aren't given here. A pair of members is compared in the methods that have both. The methods disagree on it if two put it in opposite orders, each by more than any stated margin, and it's otherwise too close to tell if one is within that margin. Signs are counted likewise. A percentage is null where the mean size is within the margin. Agreement between methods doesn't show that they're right.", "quantities": [{"quantity": "the barrier to the ligand's uptake, from the lowest earlier minimum, in eV"}, {"quantity": "the reaction energy of the ligand's uptake, to the lowest adsorbed product found, in eV", "methods_and_checks": ["Plane-wave PAW DFT on slabs in the DFT code, with no zero-point terms. A learned potential proposed the structures, r²SCAN+rVV10 converged them, and any other method is a single point on those. This sort of step hasn't been checked against measurements. In a related check of 14 measured bonds of H, O, Cl and I atoms to metals, r²SCAN+rVV10 overbound by a mean 12% (28% in the four with a halogen), where RPBE erred by 5%. RPBE has no dispersion term, so can put a state that dispersion binds, as it does a large adsorbed molecule, far too high. The methods' agreement is therefore also counted without it."], "agreement": {"margin": 0.03, "all methods but RPBE": {"on_each_pair's_order": {"agree": 1, "disagree": 0}}, "all methods": {"on_each_pair's_order": {"agree": 1, "disagree": 0}}, "rev-vdW-DF2 against r²SCAN+rVV10": {"on_each_pair's_order": {"agree": 1, "disagree": 0}, "mean_difference": -0.145, "mean_absolute_difference_as_percent_of_the_mean_size": 31.9}, "RPBE against r²SCAN+rVV10": {"on_each_pair's_order": {"agree": 1, "disagree": 0}, "mean_difference": -0.25, "mean_absolute_difference_as_percent_of_the_mean_size": 54.9}}}, {"quantity": "the desorption energy of the lowest adsorbed product found, in eV", "methods_and_checks": ["Plane-wave PAW DFT on slabs in the DFT code, with no zero-point terms. A learned potential proposed the structures, r²SCAN+rVV10 converged them, and any other method is a single point on those. This sort of step hasn't been checked against measurements. In a related check of 14 measured bonds of H, O, Cl and I atoms to metals, r²SCAN+rVV10 overbound by a mean 12% (28% in the four with a halogen), where RPBE erred by 5%. RPBE has no dispersion term, so can put a state that dispersion binds, as it does a large adsorbed molecule, far too high. The methods' agreement is therefore also counted without it."], "agreement": {"margin": 0.03, "all methods but RPBE": {"on_each_pair's_order": {"agree": 1, "disagree": 0}}, "all methods": {"on_each_pair's_order": {"agree": 1, "disagree": 0}}, "rev-vdW-DF2 against r²SCAN+rVV10": {"on_each_pair's_order": {"agree": 1, "disagree": 0}, "mean_difference": -0.02, "mean_absolute_difference_as_percent_of_the_mean_size": 1.6}, "RPBE against r²SCAN+rVV10": {"on_each_pair's_order": {"agree": 1, "disagree": 0}, "mean_difference": -1.62, "mean_absolute_difference_as_percent_of_the_mean_size": 32.8}}}, {"quantity": "the reaction energy, to the product in the gas, in eV", "methods_and_checks": ["Plane-wave PAW DFT on slabs in the DFT code, with no zero-point terms. A learned potential proposed the structures, r²SCAN+rVV10 converged them, and any other method is a single point on those. This sort of step hasn't been checked against measurements. In a related check of 14 measured bonds of H, O, Cl and I atoms to metals, r²SCAN+rVV10 overbound by a mean 12% (28% in the four with a halogen), where RPBE erred by 5%. RPBE has no dispersion term, so can put a state that dispersion binds, as it does a large adsorbed molecule, far too high. The methods' agreement is therefore also counted without it."], "agreement": {"margin": 0.03, "all methods but RPBE": {"on_each_pair's_order": {"agree": 0, "disagree": 0, "too_close_to_tell": 1}}, "all methods": {"on_each_pair's_order": {"agree": 0, "disagree": 0, "too_close_to_tell": 1}}, "rev-vdW-DF2 against r²SCAN+rVV10": {"on_each_pair's_order": {"agree": 0, "disagree": 0, "too_close_to_tell": 1}, "mean_difference": -0.17, "mean_absolute_difference_as_percent_of_the_mean_size": 3.1}, "RPBE against r²SCAN+rVV10": {"on_each_pair's_order": {"agree": 0, "disagree": 0, "too_close_to_tell": 1}, "mean_difference": -1.88, "mean_absolute_difference_as_percent_of_the_mean_size": 34.7}}}]}